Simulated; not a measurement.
{"formula": "AgCdAsO4", "space_group": "Fdd2", "property": "Bader charges", "method": {"name": "r²SCAN, with Bader's analysis of the density", "program": "our DFT code", "known_error": "In our tests on over 100 crystals, our DFT code's and VASP's mean charges of an element differed by 0.01 e in the median, and by about 0.3 e at most, in perchlorates, where our DFT code's match a calculation with all the electrons."}, "notes": ["A Bader charge is not an oxidation state: in a salt it's usually smaller, and in an alloy it also counts how the atoms share the space.", "Our own script averages the atoms' charges, and gives any maximum of the density on a bond between two like atoms of a non-metal or metalloid to those atoms.", "The remaining notes are on the crystal's structure and ground state.", "r²SCAN puts Cu's and Ag's filled d levels too high, so such a compound's gap is typically 0.8 to 1.5 eV too narrow, and can close."], "structure": {"cell": {"a": 6.067, "b": 12.441, "c": 10.112}, "sites": [["Ag", "8a", 0, 0, 0], ["Cd", "8a", 0, 0, 0.3588], ["As", "8a", 0, 0, 0.6712], ["O", "16b", 0.0687, 0.1834, 0.0181], ["O", "16b", 0.1226, 0.3341, 0.8123]], "relaxed_in": "r²SCAN", "starting_structure": "a calculated one, made by putting other elements into a structure from the Materials Project or the Crystallography Open Database and relaxing it with the learned potential PET-OMat"}, "values": {"mean_charges_e": {"Ag": 0.69, "Cd": 1.39, "As": 2.79, "O": -1.22}, "mean_basin_volumes_Å3": {"Ag": 18.9, "Cd": 14.6, "As": 7.7, "O": 13.6}}, "ground_state": {"method": "r²SCAN", "program": "our DFT code", "energy_above_hull_meV_per_atom": 0, "magnetic_order": "none"}, "run_times": {"this_property": ["Our DFT code, r²SCAN single point with Bader charges (14 atoms, 180 k-points): 54 s on 4 vCPUs (Intel Xeon)."]}}